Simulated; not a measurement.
{"formula": "Tl2AgCaCl5", "space_group": "Cmc2_1", "property": "spin–orbit splittings at the band edges", "method": {"name": "r²SCAN with spin–orbit coupling", "program": "dft", "known_error": "In our tests on 11 semiconductors with no atom heavier than tellurium, r²SCAN's split-off energies were typically 5% under the measured ones (in Carrier and Wei, arXiv:cond-mat/0403409), while its gaps are usually too narrow, and its spin splittings have had only one test against measurement (Sakano et al., arXiv:1205.3005)."}, "notes": ["The bands, and so the gap, were made self-consistent with spin–orbit coupling, with no atom moved.", "Coordinates of k are in the reciprocal axes of the conventional cell.", "The remaining notes are on the crystal's structure and ground state.", "r²SCAN+rVV10 puts Cu's and Ag's filled d levels too high, so such a compound's gap is typically 1 to 2 eV too narrow, and can close.", "With spin–orbit coupling a gap in r²SCAN+rVV10 is usually too narrow, so it needn't be nearer the real one than the gap without."], "caution": "The crystal's structure or ground state is in some doubt; see the notes after the results.", "structure": {"cell": {"a": 4.131, "b": 17.944, "c": 13.118}, "sites": [["Tl", "4a", 0, 0.1086, 0], ["Tl", "4a", 0, 0.1299, 0.3842], ["Ag", "4a", 0, 0.4898, 0.2276], ["Ca", "4a", 0, 0.2051, 0.6798], ["Cl", "4a", 0, 0.0563, 0.6331], ["Cl", "4a", 0, 0.2854, 0.0415], ["Cl", "4a", 0, 0.3092, 0.3168], ["Cl", "4a", 0, 0.3573, 0.6882], ["Cl", "4a", 0, 0.4952, 0.9171]], "relaxed_in": "r²SCAN+rVV10", "starting_structure": "a calculated one from the Alexandria database"}, "values": {"r²SCAN_gap_without_the_coupling_eV": 3.48, "r²SCAN_gap_with_the_coupling_eV": 3.1, "valence_top_at": "near k = (0.06, 0.06, 0)", "conduction_bottom_at": "near k = (0.49, 0.01, 0)", "valence_spin_splitting_meV": 88, "valence_spin_splitting_coefficient_α_eV_Å": 0.61, "conduction_spin_splitting_meV": 24}, "ground_state": {"method": "r²SCAN+rVV10", "program": "dft", "energy_above_hull_meV_per_atom": 16, "magnetic_order": "none"}, "notes_on_the_results": {"notes": ["Without the coupling, neither edge is a threefold level that lies clear of the other bands, so no split-off energy is given.", "Spins at the valence edge: the band's two branches lie 88 meV apart. The edge lies 0.087 Å⁻¹ from Γ, where time reversal makes them meet, and 30 meV higher than the band there. Near Γ they part by 2αk, with a linear coefficient α of 0.61 eV Å along [1 0 0] and next to nothing across it. The spins keep mostly to one axis, along [0 1 0]. Their component along it makes up 100% of their squared length, with each direction of k weighted by its splitting squared. Rashba's pattern makes up 53% of the spins' squared length, with the same weights.", "Spins at the conduction edge: the band's two branches lie 24 meV apart. The edge lies 0.172 Å⁻¹ from the zone-boundary point k = (0.5, 0.5, 0), where time reversal makes them meet, and 15 meV lower than the band there. The mean of the two branches is lower at the edge too, and without the coupling the edge already lies 0.14 Å⁻¹ from that point. So it has been moved by something besides the splitting, and no linear coefficient describes it. Close to that point the band's branches part by 2αk, with α of 0.19 eV Å roughly along [1 0 0], 0.08 along [0 0 1], and next to nothing at right angles to both, which doesn't count as the edge's.", "The remaining notes are on the crystal's structure and ground state.", "The crystal's relaxation moved far from the starting structure."]}, "run_times": {"this_property": ["r²SCAN single point, 2 runs (18 atoms): 22 s (20 k-points) and 63 s (96 k-points) on 4 vCPUs (Intel Xeon).", "r²SCAN single point with band energies, 2 runs (18 atoms, 20 k-points): 27 s (bands at 48 k-points) and 29 s (bands at 31 k-points) on 16 vCPUs (Intel Xeon).", "r²SCAN+SOC single point with band energies (18 atoms, 20 k-points, with a search for the band edges over many further k-points): 2.9 min on 16 vCPUs (Intel Xeon).", "Together these used 66 vCPU-minutes."]}}